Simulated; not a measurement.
{"formula": "Sr2CrTaO6", "space_group": "Fm-3m", "property": "orbital make-up of the electronic states", "method": {"name": "r²SCAN+U (U = 1 eV on Cr), with Löwdin's projections of the states", "program": "our DFT code", "known_error": "In our tests on eleven compounds of Cr to Ni, VASP's U, which acts on other orbitals than our DFT code's, gave the d states 1 to 9 points more of the valence edge, in one made the lowest empty state another band's, and moved the d states' centre up by up to 0.4 eV and the anion's p down by up to 0.6 in the five where those were compared, while another choice of orbitals often changes a share by 10 to 60% of itself."}, "notes": ["Our DFT code projects the states on free atoms' orbitals, made orthogonal by Löwdin's method, and our own script averages over energy, so counts and shares are approximate.", "A shell's centre is the mean energy of the middle 80% of its filled states, over all its element's atoms, and its marks are the means around their 10% and 90% points. Its count includes its share of the bonds, so a formally empty shell has one too.", "What a shell has below the lowest energy that is counted, as in the 2s bands of N, O and F, is left out, so its count can be short.", "Energies are from the valence-band top, and states are counted down to −12 eV. A shell may have gaps between its marks, so its centre is a mean and needn't be a level. Weight in a distant band can pull a mark far out, and the centre too.", "The U lowers the filled states of the shell that it acts on and raises the empty ones, so these figures depend on its size.", "The shares of the highest filled and the lowest empty state are means over any states that are degenerate with them. Those within 0.3 eV can differ, since a flatter band nearby can outweigh that state.", "The rest of the states lies in shells that aren't named, such as most elements' outer s, or in no orbital, as between the atoms. Most metals' empty p shells aren't projected on, so their neighbours' counts and shares take in part of that weight.", "The empty d shell of Sr is projected on for the shares, and not for the counts.", "The d shell of Sr is wide enough to take in part of the neighbours' states, so its weight in the filled states can be too high.", "These states are calculated without spin–orbit coupling, which would split Ta 5d.", "The remaining notes are on the crystal's structure and ground state.", "In our tests on oxides, the gap in r²SCAN with a U missed measured ones by 0.5 eV on average, and was about as often too wide as too narrow.", "r²SCAN+U can choose the wrong magnetic order, or give one to a crystal that really has none."], "structure": {"cell": {"a": 7.895}, "sites": [["Sr", "8c", 0.25, 0.25, 0.25], ["Cr", "4a", 0, 0, 0], ["Ta", "4b", 0.5, 0.5, 0.5], ["O", "24e", 0.25, 0, 0]], "relaxed_in": "r²SCAN+U (U = 1 eV on Cr)", "starting_structure": "a calculated one from the Materials Project"}, "values": {"filled_shells": {"Cr 3d": {"electrons_per_atom": 4.1, "centre_eV": -2.49, "lower_mark_eV": -5.3, "upper_mark_eV": -0.4}, "Ta 5d": {"electrons_per_atom": 2.4, "centre_eV": -4.79, "lower_mark_eV": -5.7, "upper_mark_eV": -3.0}, "O 2p": {"electrons_per_atom": 5.1, "centre_eV": -3.32, "lower_mark_eV": -5.5, "upper_mark_eV": -1.5}}, "shares_within_0.3_eV_of_the_valence_band_top_percent": {"Cr 3d": 56, "O 2p": 39, "Sr 4d": 2, "the rest": 2}, "shares_within_0.3_eV_of_the_conduction_band_bottom_percent": {"Ta 5d": 45, "Cr 3d": 43, "O 2p": 5, "Sr 4d": 5, "the rest": 1}, "shares_of_the_highest_filled_state_percent": {"Cr 3d": 55, "O 2p": 41, "Sr 4d": 2, "the rest": 2}, "shares_of_the_lowest_empty_state_percent": {"Ta 5d": 47, "Cr 3d": 44, "Sr 4d": 5, "O 2p": 3, "the rest": 1}}, "ground_state": {"method": "r²SCAN+U", "program": "our DFT code", "energy_above_hull_meV_per_atom": 0, "magnetic_order": "antiferromagnetic"}, "run_times": {"this_property": ["Our DFT code, r²SCAN+U single point with density of states, 2 runs (20 atoms, 100 k-points, 700-point k-mesh for the density of states, spin-polarised): 32 to 34 s each on 16 vCPUs (AMD EPYC).", "Of these, the runs added for the analysis of the shells used 9.1 vCPU-minutes.", "Of these, the runs added for the analysis of the band edges used 8.5 vCPU-minutes."]}}